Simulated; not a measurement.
{"formula": "KAg2Be2F7", "space_group": "R32", "property": "spin–orbit splittings at the band edges", "method": {"name": "r²SCAN with spin–orbit coupling", "program": "dft", "known_error": "In our tests on 11 semiconductors with no atom heavier than tellurium, r²SCAN's split-off energies were typically 5% under the measured ones (in Carrier and Wei, arXiv:cond-mat/0403409), while its gaps are usually too narrow, and its spin splittings have had only one test against measurement (Sakano et al., arXiv:1205.3005)."}, "notes": ["The bands, and so the gap, were made self-consistent with spin–orbit coupling, with no atom moved.", "Coordinates of k are in the reciprocal axes of the conventional cell.", "The remaining notes are on the crystal's structure and ground state.", "r²SCAN puts Cu's and Ag's filled d levels too high, so such a compound's gap is typically 1 to 2 eV too narrow, and can close."], "values": {"r²SCAN_gap_without_the_coupling_eV": 2.86, "r²SCAN_gap_with_the_coupling_eV": 2.75, "valence_top_at": "near k = (0.17, 0.33, 1.17)", "conduction_bottom_at": "Γ", "valence_spin_splitting_meV": 28, "conduction_spin_splitting_meV": 0, "conduction_spin_splitting_coefficient_α_eV_Å": "under 0.05"}, "structure": {"cell": {"a": 5.045, "c": 22.971}, "sites": [["K", "3a", 0, 0, 0], ["Ag", "6c", 0, 0, 0.1751], ["Be", "6c", 0, 0, 0.4311], ["F", "3b", 0, 0, 0.5], ["F", "18f", 0.0009, 0.2969, 0.4171]], "relaxed_in": "r²SCAN", "starting_structure": "a calculated one from the Alexandria database"}, "ground_state": {"method": "r²SCAN", "program": "dft", "energy_above_hull_meV_per_atom": 56, "magnetic_order": "none"}, "notes_on_the_results": {"notes": ["Without the coupling, the valence edge at the zone-boundary point k = (0, 0.5, 1) has three levels within 82 meV. With it, the second pair of levels there lies 52 meV lower than the first, and the third 118 meV lower. The closest fit to one threefold level has a split-off energy of 73 meV. That doesn't count as a value, since without the coupling another level lies only 138 meV beyond them, and may be among those pairs.", "Without the coupling, the conduction edge isn't a threefold level that lies clear of the other bands, so it gets no split-off energy.", "Spins at the valence edge: the band's two branches lie 28 meV apart. The edge is a valley away from the k-points at which time reversal makes them meet, so it has no linear coefficient. Of such points the band comes nearest to the edge at the zone-boundary point k = (0, 0.5, 1), 16 meV lower, near which its branches part by 2αk, with α of 0.13 eV Å along [1 0 0], 0.10 roughly along [1 2 0], and next to nothing at right angles to both.", "Spins at the conduction edge: the band's two branches lie within 1 meV of each other. Near Γ they have no splitting that is linear in k, or one with a coefficient under 0.05 eV Å."]}, "run_times": {"this_property": ["r²SCAN+SOC single point with band energies (12 atoms, 64 k-points, with a search for the band edges over many further k-points): 20 s on 16 vCPUs (Intel Xeon)."]}}